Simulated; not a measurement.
{"formula": "Ca2RuIrGe2", "space_group": "Ibam", "property": "Mössbauer parameters", "of": {"nucleus": "193Ir"}, "method": {"name": "r²SCAN", "program": "dft", "known_error": "These runs use's own PAW data, which differ from the ground state's."}, "notes": ["Spin–orbit coupling is left out, which can move the gradients at and beside Ir. In our tests it moved some heavy elements' by next to nothing, and Bi's in Bi₂Se₃ by over half.", "Where the asymmetry is near 1, the signs and Vzz's axis say little."], "values": {"sites": {"Ir": {"isomer_shift_mm_per_s": -0.41, "quadrupole_splitting_mm_per_s": 2.49, "Vzz_1e21_V_per_m2": 14.0, "asymmetry": 0.99}}}, "structure": {"cell": {"a": 6.032, "b": 13.479, "c": 6.029}, "sites": [["Ca", "8j", 0.2462, 0.3407, 0], ["Ru", "4a", 0, 0, 0.25], ["Ir", "4b", 0.5, 0, 0.25], ["Ge", "8j", 0.2431, 0.0967, 0]], "relaxed_in": "r²SCAN", "starting_structure": "a calculated one from the Alexandria database"}, "ground_state": {"method": "r²SCAN", "program": "dft", "energy_above_hull_meV_per_atom": 9, "magnetic_order": "none"}, "notes_on_the_results": {"notes": ["The parameters are for atoms at rest. Velocities are for the γ ray of 73 keV. The splitting has the sign of eQVzz, for the ground level's tabulated quadrupole moment Q of +751 mb (Stone, IAEA, INDC(NDS)-0833, 2021).", "At Ir the asymmetry is so near 1 that the quadrupole splitting and Vzz have no sign.", "By Löwdin's projections in the DFT code, Ir's d orbitals hold 8.13 electrons, and dxy + dx²−y² − (dxz + dyz)/2 − dz² is +0.09, with z along the axis of Vzz. These counts move charge from anions to cations, so they compare only between sites with like neighbours, and to about 0.03 electron. A positive imbalance makes Vzz more positive, but uneven p orbitals, which aren't counted, often outweigh it.", "The isomer shift is against Ir metal, from the density at the nucleus by a straight line that is fitted to the measured shifts of 7 sites. So few sites make the known error itself unsure, and five of them are complex ions, which we calculated in salts of our own choice."]}, "run_times": {"this_property": ["r²SCAN single point with electric field gradients (12 atoms, 864 k-points): 78 s on 4 vCPUs (Intel Xeon).", "r²SCAN single point with electric field gradients on a coarser k-mesh as a check (12 atoms, 432 k-points): 39 s on 4 vCPUs (Intel Xeon).", "r²SCAN single point (12 atoms, 432 k-points): 19 s on 16 vCPUs (AMD EPYC).", "Together these used 13 vCPU-minutes."]}}